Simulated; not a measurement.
{"formula": "Ru2O2F3", "space_group": "C2/c", "property": "band gap and magnetic moments under pressure", "method": {"name": "r²SCAN, from cells of slightly less and more volume with the shape and atoms relaxed, at 0 K", "program": "dft", "known_error": "In our tests of r²SCAN on nine mostly stiff crystals without moments, the gap's dE/d ln V was on average 1.0 eV from the measured one and its dE/dP 7 meV per GPa, though a soft crystal's error per GPa can be many times that, and those tests say nothing of a magnet's slopes."}, "notes": ["The remaining notes are on the crystal's structure and ground state.", "r²SCAN can choose the wrong magnetic order, or give one to a crystal that really has none."], "caution": "Some of these results are doubtful; see the notes after them.", "structure": {"cell": {"a": 12.268, "b": 4.897, "c": 5.396, "beta": 106.61}, "sites": [["Ru", "8f", 0.1593, 0.2453, 0.3217], ["O", "8f", 0.1965, 0.085, 0.6643], ["F", "4e", 0, 0.0949, 0.25], ["F", "8f", 0.104, 0.416, 0.9693]], "relaxed_in": "r²SCAN", "starting_structure": "a guess, made by putting other elements into another crystal's structure, and relaxing or resizing it with learned potentials"}, "values": {"gap_slope_with_pressure_meV_per_GPa": -2.2, "gap_slope_with_log_volume_eV": 0.27, "least_direct_gap_slope_with_log_volume_eV": 0.11, "log_moment_slope_with_log_volume": 0.22, "hydrostatic_bulk_modulus_GPa": 119}, "ground_state": {"method": "r²SCAN", "program": "dft", "energy_above_hull_meV_per_atom": 0, "band_gap_eV": 0.13, "magnetic_order": "antiferromagnetic"}, "notes_on_the_results": {"notes": ["With 1% less and more volume (steps of 0.01 in ln V), and the shape and atoms relaxed, in the same magnetic order, the pressure changes by +1.22 and −1.16 GPa, which is a bulk modulus of 119 GPa. Each 1% of volume changes a by 0.18%, b by 0.35% and c by 0.35%, and the angles too.", "The r²SCAN gap changes by −3 meV when squeezed and by +3 meV when stretched, so dE/d ln V is 0.27 eV and dE/dP is −2.2 meV per GPa.", "The least direct gap changes by −1 meV when squeezed and by +1 meV when stretched, so its dE/d ln V is 0.11 eV and its dE/dP is −0.9 meV per GPa.", "The integral of the spin density's size, which is 0.08 μB per atom, changes by −0.22% when squeezed and by +0.23% when stretched, so d ln m/d ln V is 0.22.", "A slope of under 1 eV in the volume is within the method's error, so even its sign is unsure.", "The remaining notes are on the crystal's structure and ground state.", "In r²SCAN, a gap as narrow as this crystal's is often half the real one, or less."]}, "run_times": {"this_property": ["r²SCAN relaxation in a fixed cell, 7 runs (28 atoms, 120 k-points, spin-polarised): from 21 s (1 step) to 52 s (5 steps) on 16 vCPUs (AMD EPYC), summing to 4.8 min.", "r²SCAN single point with band energies, 3 runs (28 atoms, 120 k-points, spin-polarised): from 41 s (bands at 134 k-points) to 49 s (bands at 144 k-points) on 16 vCPUs (AMD EPYC), summing to 2.3 min.", "Together these used 1.9 vCPU-hours."]}}